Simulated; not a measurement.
{"formula": "LaRhSe3", "space_group": "Pnma", "property": "band gap under pressure", "method": {"name": "r²SCAN, from cells of slightly less and more volume with the shape and atoms relaxed, at 0 K", "program": "dft", "known_error": "In our tests of r²SCAN on nine mostly stiff crystals without moments, the gap's dE/d ln V was on average 1.0 eV from the measured one and its dE/dP 7 meV per GPa, though a soft crystal's error per GPa can be many times that."}, "caution": "Some of these results are doubtful; see the notes after them.", "structure": {"cell": {"a": 8.174, "b": 3.999, "c": 13.646}, "sites": [["La", "4c", 0.1051, 0.25, 0.1707], ["Rh", "4c", 0.329, 0.25, 0.951], ["Se", "4c", -0.0003, 0.25, 0.3994], ["Se", "4c", 0.1804, 0.25, 0.7884], ["Se", "4c", 0.3444, 0.25, 0.501]], "relaxed_in": "r²SCAN", "starting_structure": "a calculated one from the Open Quantum Materials Database"}, "values": {"gap_slope_with_pressure_meV_per_GPa": -1.0, "gap_slope_with_log_volume_eV": 0.08, "least_direct_gap_slope_with_log_volume_eV": 0.12, "hydrostatic_bulk_modulus_GPa": 84.1}, "ground_state": {"method": "r²SCAN", "program": "dft", "energy_above_hull_meV_per_atom": 4, "band_gap_eV": 0.4, "magnetic_order": "none"}, "notes_on_the_results": {"notes": ["With 1% less and more volume (steps of 0.01 in ln V), and the shape and atoms relaxed, the pressure changes by +0.86 and −0.82 GPa, which is a bulk modulus of 84.1 GPa. Each 1% of volume changes a by 0.40%, b by 0.23% and c by 0.37%.", "The r²SCAN gap changes by −1 meV when squeezed and by +1 meV when stretched, so dE/d ln V is 0.08 eV and dE/dP is −1.0 meV per GPa.", "The least direct gap changes by −2 meV when squeezed and by 0 meV when stretched, so its dE/d ln V is 0.12 eV and its dE/dP is −1.4 meV per GPa. The two sides differ, so that slope is rough.", "A slope of under 1 eV in the volume is within the method's error, so even its sign is unsure.", "The remaining notes are on the crystal's structure and ground state.", "In r²SCAN, a gap as narrow as this crystal's is often half the real one, or less."]}, "run_times": {"this_property": ["r²SCAN relaxation in a fixed cell, 8 runs (20 atoms, 84 k-points): from 10 s (1 step) to 34 s (5 steps) on 16 vCPUs (AMD EPYC), summing to 2.8 min.", "r²SCAN single point with band energies, 3 runs (20 atoms, 60 k-points, bands at 28 k-points): 9 to 13 s each on 16 vCPUs (AMD EPYC), summing to 32 s.", "Together these used 53 vCPU-minutes."]}}